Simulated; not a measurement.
{"formula": "SbTeSe3", "space_group": "P2_1/m", "property": "Bader charges", "method": {"name": "r²SCAN+rVV10, with Bader's analysis of the density", "program": "our DFT code", "known_error": "In our tests on over 100 crystals, our DFT code's and VASP's mean charges of an element differed by 0.01 e in the median, and by about 0.3 e at most, in perchlorates, where our DFT code's match a calculation with all the electrons."}, "notes": ["Sites are numbered by element in the order of the structure's list, and are given only where an element's atoms differ by 0.05 e or more.", "A Bader charge is not an oxidation state: in a salt it's usually smaller, and in an alloy it also counts how the atoms share the space.", "Our own script averages the atoms' charges, and gives any maximum of the density on a bond between two like atoms of a non-metal or metalloid to those atoms.", "Electrons between the atoms, as in an electride, count as an atom's unless the density has a maximum there.", "The values leave out spin–orbit coupling."], "values": {"mean_charges_e": {"Sb": 0.99, "Te": 0.52, "Se": -0.51}, "charges_of_unlike_sites_e": {"Se1": -0.55, "Se2": -0.36, "Se3": -0.61}, "mean_basin_volumes_Å3": {"Sb": 21.1, "Te": 30.2, "Se": 32.1}}, "structure": {"cell": {"a": 6.328, "b": 4.156, "c": 11.437, "beta": 97.55}, "sites": [["Sb", "2e", 0.257, 0.25, 0.0108], ["Te", "2e", 0.3717, 0.25, 0.3581], ["Se", "2e", 0.5635, 0.25, 0.834], ["Se", "2e", 0.7341, 0.25, 0.4579], ["Se", "2e", 0.9243, 0.25, 0.1348]], "relaxed_in": "r²SCAN+rVV10", "starting_structure": "a calculated one from the Alexandria database"}, "ground_state": {"method": "r²SCAN+rVV10", "program": "our DFT code", "energy_above_hull_meV_per_atom": 109, "magnetic_order": "none"}, "run_times": {"this_property": ["Our DFT code, r²SCAN+rVV10 single point with Bader charges (10 atoms, 288 k-points): 11 s on 16 vCPUs (AMD EPYC)."]}}